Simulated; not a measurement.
{"formula": "Zr2TiAgN", "space_group": "P4/mmm", "property": "magnetic moments under pressure", "method": {"name": "r²SCAN, from cells of slightly less and more volume with the shape and atoms relaxed, at 0 K", "program": "dft", "known_error": "In our tests of r²SCAN on three strongly magnetic metals, the net moment's fall with pressure was within 12% of the measured one in two of them, but three times too small in YFe₂, and in 29 crystals whose d ln m/d ln V was 1 or more, another meta-GGA found no magnetic order in half, and typically differed by a factor of two in the rest."}, "notes": ["The remaining notes are on the crystal's structure and ground state.", "r²SCAN can give a metal moments that are too large, or that the real one lacks, and can choose the wrong order."], "structure": {"cell": {"a": 4.5, "c": 4.102}, "sites": [["Zr", "2e", 0, 0.5, 0.5], ["Ti", "1a", 0, 0, 0], ["Ag", "1c", 0.5, 0.5, 0], ["N", "1b", 0, 0, 0.5]], "relaxed_in": "r²SCAN", "starting_structure": "a calculated one from the Alexandria database"}, "values": {"log_moment_slope_with_log_volume": 1.95, "hydrostatic_bulk_modulus_GPa": 157}, "ground_state": {"method": "r²SCAN", "program": "dft", "energy_above_hull_meV_per_atom": 52, "magnetic_order": "antiferromagnetic"}, "notes_on_the_results": {"notes": ["With 2% less and more volume (steps of 0.02 in ln V), and the shape and atoms relaxed, in the same magnetic order, the pressure changes by +3.28 and −3.00 GPa, which is a bulk modulus of 157 GPa. Each 1% of volume changes a by 0.35% and c by 0.31%.", "The integral of the spin density's size, which is 0.22 μB per atom, changes by −3.56% when squeezed and by +4.23% when stretched, so d ln m/d ln V is 1.95."]}, "run_times": {"this_property": ["r²SCAN relaxation in a fixed cell, 6 runs (10 atoms, 512 k-points, spin-polarised, 1 step): 14 to 24 s each on 16 vCPUs (AMD EPYC), summing to 2.0 min."]}}